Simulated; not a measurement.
{"formula": "BaNd2PtO5", "space_group": "P4/mbm", "property": "phonon spectrum", "method": {"name": "harmonic phonons by finite displacements in r²SCAN", "program": "Our DFT code for the forces and phonopy 4.13 for the interpolation, with our own scripts for the force constants and sums", "known_error": "In our tests of r²SCAN on insulators without moments, the highest optical frequency at Γ, without any longitudinal shift, was typically 1.3% from the measured one (91 crystals) and the entropy at 298 K 1.2% (62), with nine in ten within about 6 and 4%, but one soft polar mode was 30% too low."}, "notes": ["The force constants are from frozen waves at 6 distinct wavevectors, on a superlattice that is at least 11 Å across.", "The LO–TO splitting is from Born charges and ε∞ found by perturbation theory in our DFT code with r²SCAN.", "The sums over the modes are given whether or not the crystal survives to each temperature, and leave out anharmonicity and thermal expansion.", "The sums also lack the part of the 4f electrons that are held in the core.", "An instability between the calculated wavevectors could be missed, as could a weak one to a uniform strain.", "The Debye temperature is that of a Debye spectrum with the same mean frequency, and can lie far from the usual one, which rests on the sound waves.", "The dispersion's lines are in the reciprocal axes of the conventional cell, and run from Γ up to the wave that doubles the primitive cell. A point with * is interpolated, which is least sure for the lowest branches, and can make a real mode imaginary. At ζ = 0 the longitudinal modes have their shift for that direction.", "Our tests of these vibrations against measurement had no crystal with a partly filled 4f shell in the core.", "The values leave out spin–orbit coupling.", "The remaining notes are on the crystal's structure and ground state.", "Nd is calculated as trivalent, with its 4f electrons held in the core, so their moment and levels are left out. Its PAW file is pslibrary's, regenerated with an added f projector that was set by agreement with VASP.", "The gap in r²SCAN is usually too narrow, but the 4f levels that are left out, above all Pr's and Tb's, can really lie inside a wide gap, and make the real one narrower still.", "With spin–orbit coupling a gap in r²SCAN is usually too narrow, so it needn't be nearer the real one than the gap without.", "The ground state's values with spin–orbit coupling are our DFT code's without it, plus the changes that VASP finds in r²SCAN, since our DFT code can't add it with our PAW files that hold 4f electrons in the core."], "caution": "The crystal's structure or ground state is in some doubt; see the notes after the results.", "values": {"has_imaginary_modes": false, "highest_frequency_cm-1": 717, "optical_frequencies_at_gamma_cm-1": [78, 78, 82, 82, 84, 88, 88, 104, 104, 111, 119, 119, 134, 135, 138, 138, 161, 167, 175, 175, 177, 177, 178, 217, 227, 227, 233, 233, 237, 250, 255, 277, 319, 319, 323, 323, 344, 345, 349, 357, 369, 417, 417, 576, 587, 643, 643, 655, 655, 706, 717], "frequencies_at_zone_boundary_cm-1": {"X": [56, 56, 62, 62, 86, 86, 88, 88, 97, 97, 102, 102, 117, 117, 126, 126, 140, 140, 149, 149, 155, 155, 164, 164, 192, 192, 200, 200, 221, 221, 239, 239, 279, 279, 315, 315, 336, 336, 339, 339, 350, 350, 388, 388, 415, 415, 580, 580, 655, 655, 663, 663, 712, 712], "Z": [59, 59, 65, 70, 70, 78, 78, 82, 84, 96, 98, 98, 113, 113, 119, 137, 145, 150, 150, 154, 159, 159, 173, 180, 180, 187, 187, 228, 228, 233, 267, 267, 279, 279, 288, 290, 290, 313, 330, 330, 361, 367, 394, 397, 424, 424, 580, 580, 627, 682, 687, 687, 689, 708], "M": [63, 63, 73, 73, 84, 84, 87, 87, 101, 101, 103, 103, 107, 107, 112, 112, 140, 140, 151, 151, 156, 156, 168, 168, 176, 176, 180, 180, 194, 194, 274, 274, 300, 300, 312, 312, 335, 335, 347, 347, 348, 348, 354, 354, 449, 449, 581, 581, 645, 645, 655, 655, 717, 717], "R": [69, 69, 73, 73, 74, 74, 94, 94, 95, 95, 110, 110, 117, 117, 121, 121, 145, 145, 149, 149, 164, 164, 175, 175, 203, 203, 216, 216, 224, 224, 255, 255, 269, 269, 298, 298, 306, 306, 355, 355, 358, 358, 380, 380, 408, 408, 581, 581, 646, 646, 691, 691, 693, 693], "A": [71, 71, 75, 75, 76, 76, 82, 82, 98, 98, 117, 117, 119, 119, 139, 139, 144, 144, 162, 162, 173, 173, 199, 199, 204, 204, 208, 208, 208, 208, 215, 215, 296, 296, 297, 297, 311, 311, 348, 348, 357, 357, 364, 364, 406, 406, 581, 581, 654, 654, 687, 687, 689, 689]}, "dispersion_cm-1": {"(ζ, 0, 0)": {"ζ = 0": [0, 0, 0, 78, 78, 82, 83, 84, 87, 91, 104, 111, 113, 119, 119, 134, 135, 138, 154, 161, 167, 175, 176, 177, 177, 178, 217, 227, 233, 233, 237, 250, 255, 277, 279, 319, 321, 323, 344, 345, 349, 357, 369, 405, 417, 423, 576, 587, 643, 655, 655, 685, 706, 717], "ζ = 1/4*": [29, 35, 57, 73, 76, 80, 87, 89, 91, 100, 102, 103, 113, 114, 119, 135, 142, 142, 152, 152, 158, 167, 168, 175, 179, 193, 212, 212, 214, 232, 233, 248, 278, 279, 283, 326, 328, 334, 337, 348, 350, 351, 371, 403, 416, 419, 577, 585, 649, 655, 655, 678, 708, 716], "ζ = 1/2": [56, 56, 62, 62, 86, 86, 88, 88, 97, 97, 102, 102, 117, 117, 126, 126, 140, 140, 149, 149, 155, 155, 164, 164, 192, 192, 200, 200, 221, 221, 239, 239, 279, 279, 315, 315, 336, 336, 339, 339, 350, 350, 388, 388, 415, 415, 580, 580, 655, 655, 663, 663, 712, 712]}, "(ζ, ζ, 0)": {"ζ = 0": [0, 0, 0, 78, 78, 82, 83, 84, 87, 91, 104, 111, 113, 119, 119, 134, 135, 138, 154, 161, 167, 175, 176, 177, 177, 178, 217, 227, 233, 233, 237, 250, 255, 277, 279, 319, 321, 323, 344, 345, 349, 357, 369, 405, 417, 423, 576, 587, 643, 655, 655, 685, 706, 717], "ζ = 1/4*": [40, 43, 71, 75, 75, 81, 83, 89, 98, 98, 104, 108, 110, 113, 116, 133, 137, 150, 150, 154, 157, 161, 167, 173, 177, 179, 194, 198, 203, 224, 239, 265, 284, 289, 296, 330, 331, 332, 342, 346, 348, 350, 353, 394, 427, 433, 578, 584, 645, 655, 655, 669, 712, 717], "ζ = 1/2": [63, 63, 73, 73, 84, 84, 87, 87, 101, 101, 103, 103, 107, 107, 112, 112, 140, 140, 151, 151, 156, 156, 168, 168, 176, 176, 180, 180, 194, 194, 274, 274, 300, 300, 312, 312, 335, 335, 347, 347, 348, 348, 354, 354, 449, 449, 581, 581, 645, 645, 655, 655, 717, 717]}, "(0, 0, ζ)": {"ζ = 0": [0, 0, 0, 78, 82, 82, 84, 87, 87, 104, 104, 109, 111, 119, 119, 134, 135, 138, 138, 161, 167, 175, 175, 177, 177, 184, 217, 227, 227, 233, 233, 237, 250, 277, 284, 319, 319, 323, 323, 344, 345, 357, 369, 398, 417, 417, 576, 643, 643, 655, 655, 693, 706, 717], "ζ = 1/4*": [35, 35, 72, 72, 77, 77, 84, 85, 85, 99, 99, 104, 112, 116, 119, 119, 139, 139, 140, 160, 168, 168, 181, 183, 190, 190, 200, 206, 206, 235, 261, 266, 266, 275, 283, 307, 307, 326, 327, 327, 352, 364, 385, 396, 420, 420, 597, 604, 604, 680, 680, 691, 704, 707], "ζ = 1/2": [59, 59, 65, 70, 70, 78, 78, 82, 84, 96, 98, 98, 113, 113, 119, 137, 145, 150, 150, 154, 159, 159, 173, 180, 180, 187, 187, 228, 228, 233, 267, 267, 279, 279, 288, 290, 290, 313, 330, 330, 361, 367, 394, 397, 424, 424, 580, 580, 627, 682, 687, 687, 689, 708]}}, "density_of_states": {"bin_width_cm-1": 40, "percent_of_modes": [0, 9, 17, 12, 11, 8, 4, 7, 9, 4, 4, 0, 0, 0, 3, 3, 3, 6]}, "mean_frequency_cm-1": 268, "mean_frequency_by_element_cm-1": {"Ba": 87, "Nd": 146, "Pt": 155, "O": 376}, "debye_temperature_of_the_mean_frequency_K": 515, "widest_gap_cm-1": 127, "branch_groups": [{"branches": 46, "range_cm-1": [0, 449], "kinetic_energy_percent": {"O": 48, "Nd": 26, "Ba": 13, "Pt": 12}}, {"branches": 8, "range_cm-1": [576, 717], "kinetic_energy_percent": {"O": 96}}], "zero_point_energy_meV_per_atom": 49.9, "vibrational_free_energy_meV_per_atom": {"50 K": 49, "100 K": 47, "200 K": 32, "298 K": 8, "600 K": -103, "1000 K": -308}, "vibrational_entropy_J_per_K_mol_atoms": {"50 K": 2.7, "100 K": 8.6, "200 K": 19.1, "298 K": 26.9, "600 K": 42.7, "1000 K": 55.1}, "isochoric_heat_capacity_J_per_K_mol_atoms": {"50 K": 5.5, "100 K": 11.8, "200 K": 18.2, "298 K": 21.0, "600 K": 23.8, "1000 K": 24.5}, "isochoric_specific_heat_at_298_K_J_per_g_K": 0.27, "mean_on_site_force_constant_N_per_m": {"Ba": 71, "Nd": 216, "Pt": 431, "O": 165}, "rms_displacement_along_one_axis_at_298_K_Å": {"Ba": 0.096, "Nd": 0.066, "Pt": 0.06, "O": 0.094}, "rms_displacement_along_one_axis_at_0_K_Å": {"Ba": 0.04, "Nd": 0.031, "Pt": 0.027, "O": 0.061}, "rms_displacement_by_axis_at_298_K_Å": {"Ba": {"c": 0.102, "perpendicular to c": 0.093}, "Nd": {"c": 0.071, "perpendicular to c": 0.063}, "Pt": {"c": 0.053, "perpendicular to c": 0.063}, "O": {"c": 0.09, "perpendicular to c": 0.095}}}, "structure": {"cell": {"a": 6.781, "c": 5.937}, "sites": [["Ba", "2a", 0, 0, 0], ["Nd", "4h", 0.1732, 0.6732, 0.5], ["Pt", "2d", 0, 0.5, 0], ["O", "2b", 0, 0, 0.5], ["O", "8k", 0.3603, 0.8603, 0.2525]], "relaxed_in": "r²SCAN", "starting_structure": "a measured one from the Crystallography Open Database"}, "ground_state": {"method": "r²SCAN", "program": "our DFT code", "energy_above_hull_meV_per_atom": 0, "magnetic_order_without_4f_moments": "none"}, "notes_on_the_results": {"notes": ["The optical frequencies at Γ are without the shift of the longitudinal modes, which takes none above the highest.", "The zone's boundary is listed only where a wave doubles the cell. The softest mode there has 46% of its kinetic energy on Ba, 33% on Nd and 14% on Pt, and moves the atoms mostly along c. Ba moves furthest.", "The remaining notes are on the crystal's structure and ground state.", "The crystal's relaxation began in space group P-4b2 with 18 atoms in the primitive cell, and ended within 0.03 Å of the higher symmetry of space group P4/mbm.", "The ground state's band edges weren't searched for again with spin–orbit coupling, so its gap with that may be too wide."]}, "run_times": {"this_property": ["Our DFT code, r²SCAN single point (18 atoms, 64 k-points): 24 s on 4 vCPUs (AMD EPYC).", "Our DFT code, r²SCAN single point, 43 runs: from 11 s (18 atoms, 64 k-points) to 47 s (36 atoms, 32 k-points) on 16 vCPUs (AMD EPYC), summing to 22 min.", "Our DFT code, r²SCAN DFPT permittivity and Born charges with their ground state (18 atoms, 36 k-points, 128-point k-mesh for the field's response in a reduced basis): 2.1 min on 16 vCPUs (AMD EPYC).", "phonopy, phonon spectrum and thermal properties from given force constants (18 atoms): 3 s on 4 vCPUs (AMD EPYC).", "phonopy, phonon density of states from given force constants (18 atoms): 2 s on 4 vCPUs (AMD EPYC).", "phonopy, phonon dispersion from given force constants (18 atoms): 2 s on 4 vCPUs (AMD EPYC).", "Together these used 6.6 vCPU-hours."]}}